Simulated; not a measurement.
{"formula": "SrRh2Cu4", "space_group": "I4/mmm", "property": "optical response and colour of a metal", "method": {"name": "r²SCAN", "program": "dft", "known_error": "In our tests on 21 metals, its reflectance near 633 nm missed the measured one by 4 percentage points in the median, but by 19 to 28 in copper, TiN and AuAl₂, and in an earlier test by 38 in VN."}, "notes": ["The spectrum is that of independent particles, without local fields or spin–orbit coupling. The free electrons' damping isn't calculated, but taken as 0.1 eV. The transitions between bands are smeared by 0.1 eV, and their lifetimes, which would smooth peaks and dips, are left out.", "A reflectance is a flat surface's at normal incidence, and the colour is that of its mirror reflection in daylight. They and ε are means over polarisations. The film is free-standing and has that mean ε, and the sunlight is AM1.5G. The sphere is far smaller than the wavelength, and a value for a range is a mean over photon energy.", "r²SCAN puts the filled d bands of Cu too high, so any transitions from them begin too low, in a true metal by some tenths of an eV. These are the figures of the magnetic order that is given, and can change much with that order. The plasma energy and colour can be far off if the moments are false.", "The lowest plasmon is taken as the first energy at which ε₁ rises through zero with an ε₂ under 2, or under 5 if that zero is sharp.", "The remaining notes are on the crystal's structure and ground state.", "r²SCAN can give a metal moments that are too large, or that the real one lacks, and can choose the wrong order."], "caution": "The crystal's structure or ground state is in some doubt; see the notes after the results.", "structure": {"cell": {"a": 6.45, "c": 5.114}, "sites": [["Sr", "2a", 0, 0, 0], ["Rh", "4d", 0, 0.5, 0.25], ["Cu", "8h", 0.3075, 0.3075, 0]], "relaxed_in": "r²SCAN", "starting_structure": "a calculated one from the Alexandria database"}, "values": {"unscreened_plasma_energy_of_free_electrons_eV": 4.29, "least_unscreened_plasma_energy_over_polarisations_eV": 4.11, "polarisation_of_plasmon_and_onset": "along c", "lowest_plasmon_eV": null, "interband_onset_eV": null, "reflectance_percent": {"450 nm": 53, "550 nm": 55, "633 nm": 57, "650 nm": 58}, "permittivity_at_633_nm": {"ε1": -4.4, "ε2": 19}, "interband_ε2": {"0.5 eV": 68, "0.75 eV": 44, "1 eV": 34, "1.25 eV": 24, "1.5 eV": 23, "2 eV": 18, "3 eV": 12, "5 eV": 5.4}, "plasmonic_quality_−ε1/ε2_at_633_nm": 0.23, "colour_CIELAB": {"L*": 79, "a*": 1, "b*": 2, "C*": 2}, "sunlight_absorbed_by_an_opaque_piece_percent": 40, "daylight_through_a_10_nm_film_percent": 26, "width_of_hyperbolic_range_eV": 0.0, "absorption_of_a_small_sphere_in_water_um2_per_um3": {"400 to 700 nm": 17, "700 to 1350 nm": 5.7}, "mean_interband_ε2_from_800_to_2500_nm": 36}, "ground_state": {"method": "r²SCAN", "program": "dft", "energy_above_hull_meV_per_atom": 86, "magnetic_order": "ferromagnetic"}, "notes_on_the_results": {"notes": ["The free electrons' plasma energy is 4.29 eV (4.1 across c and 4.6 along c). The plasmon is given for light polarised along c, where the crystal conducts best. That polarisation's ε₁ first rises through zero at 8.68 eV, but with an ε₂ of 2.3 that is too damped to count as a plasmon. With such a loss a zero counts only if its width is under a fifth of its energy, and this one's width is 2.99 eV. That polarisation has no plasmon up to 24 eV.", "For light polarised along c, the ε₂ of the transitions between bands is already over 1 at 0.3 eV, the lowest energy that is looked at, so no onset is given.", "At 633 nm, by axis, ε is −1.6 + 17i across c and −9.9 + 23i along c. Depending on the polarisation, it reflects 53% across c and 65% along c, a contrast of 12 points.", "The absorption of a small sphere of it in water has no strong, clear peak between 0.5 and 5 eV, but rises to 91 μm² per μm³ by 5 eV. The sphere's plasmon needs ε₁ near −3.5 and a small ε₂.", "The remaining notes are on the crystal's structure and ground state.", "The ground state leaves out spin–orbit coupling, which is strong on Rh, and can change or remove the moments, and with them the order and any gap."]}, "run_times": {"this_property": ["r²SCAN single point with independent-particle optics (7 atoms, 864 k-points, 432-point k-mesh for the optics, 110 bands, k·p interpolation between the k-points, spin-polarised): 1.8 min on 4 vCPUs (AMD EPYC)."]}}